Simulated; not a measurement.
{"formula": "CdPd2(PO4)2", "space_group": "Fddd", "property": "band gap", "method": {"name": "HSE06, without phonons or spin–orbit coupling, but for the values that name the coupling", "program": "dft", "known_error": "We have no test on such crystals, and in our tests on nine compounds of Pd, Pt or Ir without moments, none an oxide, fluoride or chloride, HSE06 missed the measured gap by 0.3 eV on average, either way."}, "notes": ["If this gap lies between the filled and the empty d levels of Pd, excitations within that shell can absorb light far below it."], "values": {"band_gap_eV": 2.63, "gap_type": "direct", "valence_top_at": "Γ", "conduction_bottom_at": "Γ", "least_direct_gap_eV": 2.63, "band_gap_with_spin_orbit_eV": 2.62}, "structure": {"origin_choice": 2, "cell": {"a": 6.956, "b": 11.494, "c": 15.643}, "sites": [["Cd", "8a", 0.125, 0.125, 0.125], ["Pd", "16d", 0.5, 0.5, 0.5], ["P", "16g", 0.125, 0.125, 0.329], ["O", "32h", 0.0514, 0.3754, 0.2305], ["O", "32h", 0.1162, 0.0145, 0.8646]], "relaxed_in": "r²SCAN", "starting_structure": "a guess, made by putting other elements into another crystal's structure, and relaxing or resizing it with learned potentials"}, "ground_state": {"method": "r²SCAN", "program": "dft", "energy_above_hull_meV_per_atom": 0, "band_gap_eV": 0.92, "magnetic_order": "none"}, "notes_on_the_results": {"notes": ["The gap with spin–orbit coupling is HSE06's, less the 0.01 eV that the coupling takes from the gap in r²SCAN on this structure."]}, "run_times": {"this_property": ["HSE06 single point with band energies (26 atoms, 63 k-points, bands at 4 k-points): 70 s on 16 vCPUs (Intel Xeon).", "r²SCAN+SOC single point with band energies (26 atoms, 48 k-points, with a search for the band edges over many further k-points): 18 s on 16 vCPUs (AMD EPYC).", "Together these used 23 vCPU-minutes.", "Of these, the runs added for a study of the band edges with spin–orbit coupling (methods run: r²SCAN+SOC) used 4.8 vCPU-minutes.", "A calculation may also rest on runs that weren't added for it."]}}